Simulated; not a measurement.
{"series": "on amorphous Ta₂O₅ with 4.7 OH per nm²: HfL₄ binds at O–H and loses L as HL", "what_changes": "the ligand L", "about": "These values are gathered from the members' own records, and the series may have further members that aren't given here. A pair of members is compared in the methods that have both. The methods disagree on it if two put it in opposite orders, each by more than any stated margin, and it's otherwise too close to tell if one is within that margin. Signs are counted likewise. A percentage is null where the mean size is within the margin. Agreement between methods doesn't show that they're right.", "quantities": [{"quantity": "the barrier from the lowest earlier minimum on the surface to the saddle, in eV", "methods_and_checks": ["Plane-wave PAW DFT on slabs in VASP 6.6.1, with no zero-point terms. A learned potential proposed the structures, r²SCAN+rVV10 converged them, and any other method is a single point on those. This sort of step missed our check against measurements. Against 4 measured apparent activation energies, of silanes with silica's OH and of water with Al–CH₃, with zero-point terms added, r²SCAN+rVV10 was off by 0.27 eV on average (31% of their mean size), and too low in 2. On the same structures the error was 0.26 eV (30%) in HSE06-D3(BJ), 0.28 eV (33%) in rev-vdW-DF2, 0.48 eV (56%) in RPBE. Of 5 differences over 0.3 eV between those cases, r²SCAN+rVV10 had the right sign in 3, and was off by 0.45 eV (55%) on average. One reference was measured in supercritical CO₂, and one is our slope through two measured rates. No barrier of a metal precursor, or on a nitride, was checked. As a rough test of energies, one molecule's ligand exchanges in r²SCAN+rVV10 released this share of a whole cycle's measured heat, which includes the film's condensation: 72% for Al₂O₃. These checks, and any counts of repeated searches, are from calculations in our DFT code, another code. On our DFT code's structures for 81 cases, VASP's barriers and energies differed from that code's by a mean 0.016 eV in r²SCAN+rVV10 (1.4% of their mean size), by 0.009 eV or less in HSE06-D3(BJ) and RPBE (under 1%), and by 0.031 eV in rev-vdW-DF2 (3%). In the 38 quickest of 64 cases that were repeated whole, r²SCAN+rVV10's values differed by a median 0.013 eV (1%). But three of those searches ended with another path or site, and had values up to fourfold, or 1.5 eV, apart. RPBE has no dispersion term, so can put a state that dispersion binds, as it does a large adsorbed molecule, far too high. The methods' agreement is therefore also counted without it."], "members": [{"member": "Cl", "note": "Its own record lists a doubt. It lies at whichever site of one amorphous patch its own search chose, so a difference from another member can be that of their sites.", "r²SCAN+rVV10": 0.84, "HSE06-D3(BJ)": 0.75, "rev-vdW-DF2": 0.74, "RPBE": 0.21}, {"member": "NEtMe", "note": "A path with no barrier was found."}, {"member": "NMe₂", "note": "Its own record lists a doubt. Its largest rise ends at a product far above its lowest. It lies at whichever site of one amorphous patch its own search chose, so a difference from another member can be that of their sites.", "r²SCAN+rVV10": 0.09, "HSE06-D3(BJ)": 0.15, "rev-vdW-DF2": 0.03, "RPBE": 0.12}], "agreement": {"margin": 0.03, "all methods but RPBE": {"on_each_member's_sign": {"agree": 1, "disagree": 0, "too_close_to_tell": 1}, "on_each_pair's_order": {"agree": 1, "disagree": 0}}, "all methods": {"on_each_member's_sign": {"agree": 1, "disagree": 0, "too_close_to_tell": 1}, "on_each_pair's_order": {"agree": 1, "disagree": 0}}, "HSE06-D3(BJ) against r²SCAN+rVV10": {"on_each_member's_sign": {"agree": 2, "disagree": 0}, "on_each_pair's_order": {"agree": 1, "disagree": 0}, "mean_difference": -0.015, "mean_absolute_difference_as_percent_of_the_mean_size": 16.1, "mean_absolute_difference_in_changes_between_members_as_percent_of_their_mean_size": 20.0}, "rev-vdW-DF2 against r²SCAN+rVV10": {"on_each_member's_sign": {"agree": 1, "disagree": 0, "too_close_to_tell": 1}, "on_each_pair's_order": {"agree": 1, "disagree": 0}, "mean_difference": -0.08, "mean_absolute_difference_as_percent_of_the_mean_size": 17.2, "mean_absolute_difference_in_changes_between_members_as_percent_of_their_mean_size": 5.3}, "RPBE against r²SCAN+rVV10": {"on_each_member's_sign": {"agree": 2, "disagree": 0}, "on_each_pair's_order": {"agree": 1, "disagree": 0}, "mean_difference": -0.3, "mean_absolute_difference_as_percent_of_the_mean_size": 71.0, "mean_absolute_difference_in_changes_between_members_as_percent_of_their_mean_size": 88.0}}}, {"quantity": "the largest rise on the whole way from the reactants to the products, any desorption included, in eV", "methods_and_checks": ["Plane-wave PAW DFT on slabs in VASP 6.6.1, with no zero-point terms. A learned potential proposed the structures, r²SCAN+rVV10 converged them, and any other method is a single point on those. This sort of step missed our check against measurements. Against 4 measured apparent activation energies, of silanes with silica's OH and of water with Al–CH₃, with zero-point terms added, r²SCAN+rVV10 was off by 0.27 eV on average (31% of their mean size), and too low in 2. On the same structures the error was 0.26 eV (30%) in HSE06-D3(BJ), 0.28 eV (33%) in rev-vdW-DF2, 0.48 eV (56%) in RPBE. Of 5 differences over 0.3 eV between those cases, r²SCAN+rVV10 had the right sign in 3, and was off by 0.45 eV (55%) on average. One reference was measured in supercritical CO₂, and one is our slope through two measured rates. No barrier of a metal precursor, or on a nitride, was checked. As a rough test of energies, one molecule's ligand exchanges in r²SCAN+rVV10 released this share of a whole cycle's measured heat, which includes the film's condensation: 72% for Al₂O₃. These checks, and any counts of repeated searches, are from calculations in our DFT code, another code. On our DFT code's structures for 81 cases, VASP's barriers and energies differed from that code's by a mean 0.016 eV in r²SCAN+rVV10 (1.4% of their mean size), by 0.009 eV or less in HSE06-D3(BJ) and RPBE (under 1%), and by 0.031 eV in rev-vdW-DF2 (3%). In the 38 quickest of 64 cases that were repeated whole, r²SCAN+rVV10's values differed by a median 0.013 eV (1%). But three of those searches ended with another path or site, and had values up to fourfold, or 1.5 eV, apart. RPBE has no dispersion term, so can put a state that dispersion binds, as it does a large adsorbed molecule, far too high. The methods' agreement is therefore also counted without it."], "members": [{"member": "Cl", "note": "Its own record lists a doubt. It lies at whichever site of one amorphous patch its own search chose, so a difference from another member can be that of their sites.", "r²SCAN+rVV10": 0.84, "HSE06-D3(BJ)": 0.75, "rev-vdW-DF2": 0.74, "RPBE": 0.21}, {"member": "NEtMe", "note": "No saddle was found. It lies at whichever site of one amorphous patch its own search chose, so a difference from another member can be that of their sites. DFT also found a path with no barrier, whose end or products lie higher.", "r²SCAN+rVV10": 0.9, "HSE06-D3(BJ)": 0.76, "rev-vdW-DF2": 0.73, "RPBE": 0.18}, {"member": "NMe₂", "note": "Its own record lists a doubt. Its largest rise ends at a product far above its lowest. It lies at whichever site of one amorphous patch its own search chose, so a difference from another member can be that of their sites.", "r²SCAN+rVV10": 0.42, "HSE06-D3(BJ)": 0.32, "rev-vdW-DF2": 0.37, "RPBE": 1.65}], "agreement": {"margin": 0.03, "all methods but RPBE": {"on_each_member's_sign": {"agree": 3, "disagree": 0}, "on_each_pair's_order": {"agree": 2, "disagree": 0, "too_close_to_tell": 1}}, "all methods": {"on_each_member's_sign": {"agree": 3, "disagree": 0}, "on_each_pair's_order": {"agree": 0, "disagree": 2, "too_close_to_tell": 1}}, "HSE06-D3(BJ) against r²SCAN+rVV10": {"on_each_member's_sign": {"agree": 3, "disagree": 0}, "on_each_pair's_order": {"agree": 2, "disagree": 0, "too_close_to_tell": 1}, "mean_difference": -0.11, "mean_absolute_difference_as_percent_of_the_mean_size": 15.3, "mean_absolute_difference_in_changes_between_members_as_percent_of_their_mean_size": 10.4}, "rev-vdW-DF2 against r²SCAN+rVV10": {"on_each_member's_sign": {"agree": 3, "disagree": 0}, "on_each_pair's_order": {"agree": 2, "disagree": 0, "too_close_to_tell": 1}, "mean_difference": -0.107, "mean_absolute_difference_as_percent_of_the_mean_size": 14.8, "mean_absolute_difference_in_changes_between_members_as_percent_of_their_mean_size": 25.0}, "RPBE against r²SCAN+rVV10": {"on_each_member's_sign": {"agree": 3, "disagree": 0}, "on_each_pair's_order": {"agree": 0, "disagree": 2, "too_close_to_tell": 1}, "mean_difference": -0.04, "mean_absolute_difference_as_percent_of_the_mean_size": 119.4, "mean_absolute_difference_in_changes_between_members_as_percent_of_their_mean_size": 406.2}}}, {"quantity": "the saddle's energy from the gas, in eV", "methods_and_checks": ["Plane-wave PAW DFT on slabs in VASP 6.6.1, with no zero-point terms. A learned potential proposed the structures, r²SCAN+rVV10 converged them, and any other method is a single point on those. This sort of step missed our check against measurements. Against 4 measured apparent activation energies, of silanes with silica's OH and of water with Al–CH₃, with zero-point terms added, r²SCAN+rVV10 was off by 0.27 eV on average (31% of their mean size), and too low in 2. On the same structures the error was 0.26 eV (30%) in HSE06-D3(BJ), 0.28 eV (33%) in rev-vdW-DF2, 0.48 eV (56%) in RPBE. Of 5 differences over 0.3 eV between those cases, r²SCAN+rVV10 had the right sign in 3, and was off by 0.45 eV (55%) on average. One reference was measured in supercritical CO₂, and one is our slope through two measured rates. No barrier of a metal precursor, or on a nitride, was checked. As a rough test of energies, one molecule's ligand exchanges in r²SCAN+rVV10 released this share of a whole cycle's measured heat, which includes the film's condensation: 72% for Al₂O₃. These checks, and any counts of repeated searches, are from calculations in our DFT code, another code. On our DFT code's structures for 81 cases, VASP's barriers and energies differed from that code's by a mean 0.016 eV in r²SCAN+rVV10 (1.4% of their mean size), by 0.009 eV or less in HSE06-D3(BJ) and RPBE (under 1%), and by 0.031 eV in rev-vdW-DF2 (3%). In the 38 quickest of 64 cases that were repeated whole, r²SCAN+rVV10's values differed by a median 0.013 eV (1%). But three of those searches ended with another path or site, and had values up to fourfold, or 1.5 eV, apart. RPBE has no dispersion term, so can put a state that dispersion binds, as it does a large adsorbed molecule, far too high. The methods' agreement is therefore also counted without it."], "members": [{"member": "Cl", "note": "Its own record lists a doubt. It lies at whichever site of one amorphous patch its own search chose, so a difference from another member can be that of their sites.", "r²SCAN+rVV10": -1.42, "HSE06-D3(BJ)": -1.56, "rev-vdW-DF2": -1.21, "RPBE": -0.08}, {"member": "NEtMe", "note": "A path with no barrier was found."}, {"member": "NMe₂", "note": "Its own record lists a doubt. Its largest rise ends at a product far above its lowest. It lies at whichever site of one amorphous patch its own search chose, so a difference from another member can be that of their sites.", "r²SCAN+rVV10": -1.65, "HSE06-D3(BJ)": -1.62, "rev-vdW-DF2": -1.42, "RPBE": 0.48}], "agreement": {"margin": 0.03, "all methods but RPBE": {"on_each_member's_sign": {"agree": 2, "disagree": 0}, "on_each_pair's_order": {"agree": 1, "disagree": 0}}, "all methods": {"on_each_member's_sign": {"agree": 1, "disagree": 1}, "on_each_pair's_order": {"agree": 0, "disagree": 1}}, "HSE06-D3(BJ) against r²SCAN+rVV10": {"on_each_member's_sign": {"agree": 2, "disagree": 0}, "on_each_pair's_order": {"agree": 1, "disagree": 0}, "mean_difference": -0.055, "mean_absolute_difference_as_percent_of_the_mean_size": 5.5, "mean_absolute_difference_in_changes_between_members_as_percent_of_their_mean_size": 73.9}, "rev-vdW-DF2 against r²SCAN+rVV10": {"on_each_member's_sign": {"agree": 2, "disagree": 0}, "on_each_pair's_order": {"agree": 1, "disagree": 0}, "mean_difference": 0.22, "mean_absolute_difference_as_percent_of_the_mean_size": 14.3, "mean_absolute_difference_in_changes_between_members_as_percent_of_their_mean_size": 8.7}, "RPBE against r²SCAN+rVV10": {"on_each_member's_sign": {"agree": 1, "disagree": 1}, "on_each_pair's_order": {"agree": 0, "disagree": 1}, "mean_difference": 1.73, "mean_absolute_difference_as_percent_of_the_mean_size": 113.0, "mean_absolute_difference_in_changes_between_members_as_percent_of_their_mean_size": 343.5}}}, {"quantity": "the adsorption energy, in eV"}, {"quantity": "the reaction energy, in eV", "methods_and_checks": ["Plane-wave PAW DFT on slabs in VASP 6.6.1, with no zero-point terms. A learned potential proposed the structures, r²SCAN+rVV10 converged them, and any other method is a single point on those. This sort of step missed our check against measurements. Against 4 measured apparent activation energies, of silanes with silica's OH and of water with Al–CH₃, with zero-point terms added, r²SCAN+rVV10 was off by 0.27 eV on average (31% of their mean size), and too low in 2. On the same structures the error was 0.26 eV (30%) in HSE06-D3(BJ), 0.28 eV (33%) in rev-vdW-DF2, 0.48 eV (56%) in RPBE. Of 5 differences over 0.3 eV between those cases, r²SCAN+rVV10 had the right sign in 3, and was off by 0.45 eV (55%) on average. One reference was measured in supercritical CO₂, and one is our slope through two measured rates. No barrier of a metal precursor, or on a nitride, was checked. As a rough test of energies, one molecule's ligand exchanges in r²SCAN+rVV10 released this share of a whole cycle's measured heat, which includes the film's condensation: 72% for Al₂O₃. These checks, and any counts of repeated searches, are from calculations in our DFT code, another code. On our DFT code's structures for 81 cases, VASP's barriers and energies differed from that code's by a mean 0.016 eV in r²SCAN+rVV10 (1.4% of their mean size), by 0.009 eV or less in HSE06-D3(BJ) and RPBE (under 1%), and by 0.031 eV in rev-vdW-DF2 (3%). In the 38 quickest of 64 cases that were repeated whole, r²SCAN+rVV10's values differed by a median 0.013 eV (1%). But three of those searches ended with another path or site, and had values up to fourfold, or 1.5 eV, apart. RPBE has no dispersion term, so can put a state that dispersion binds, as it does a large adsorbed molecule, far too high. The methods' agreement is therefore also counted without it."], "members": [{"member": "Cl", "note": "Its own record lists a doubt. It lies at whichever site of one amorphous patch its own search chose, so a difference from another member can be that of their sites.", "r²SCAN+rVV10": -1.65, "HSE06-D3(BJ)": -1.72, "rev-vdW-DF2": -1.45, "RPBE": -0.33}, {"member": "NEtMe", "note": "In HSE06-D3(BJ) another of its products lies lower. It lies at whichever site of one amorphous patch its own search chose, so a difference from another member can be that of their sites.", "r²SCAN+rVV10": -2.42, "HSE06-D3(BJ)": -2.48, "rev-vdW-DF2": -2.19, "RPBE": -0.77}, {"member": "NMe₂", "note": "Its own record lists a doubt. In RPBE another of its products lies lower. Its largest rise ends at a product far above its lowest. It lies at whichever site of one amorphous patch its own search chose, so a difference from another member can be that of their sites.", "r²SCAN+rVV10": -2.79, "HSE06-D3(BJ)": -2.8, "rev-vdW-DF2": -2.44, "RPBE": -0.45}], "agreement": {"margin": 0.03, "all methods but RPBE": {"on_each_member's_sign": {"agree": 3, "disagree": 0}, "on_each_pair's_order": {"agree": 3, "disagree": 0}}, "all methods": {"on_each_member's_sign": {"agree": 3, "disagree": 0}, "on_each_pair's_order": {"agree": 2, "disagree": 1}}, "HSE06-D3(BJ) against r²SCAN+rVV10": {"on_each_member's_sign": {"agree": 3, "disagree": 0}, "on_each_pair's_order": {"agree": 3, "disagree": 0}, "mean_difference": -0.0467, "mean_absolute_difference_as_percent_of_the_mean_size": 2.0, "mean_absolute_difference_in_changes_between_members_as_percent_of_their_mean_size": 5.3}, "rev-vdW-DF2 against r²SCAN+rVV10": {"on_each_member's_sign": {"agree": 3, "disagree": 0}, "on_each_pair's_order": {"agree": 3, "disagree": 0}, "mean_difference": 0.26, "mean_absolute_difference_as_percent_of_the_mean_size": 11.4, "mean_absolute_difference_in_changes_between_members_as_percent_of_their_mean_size": 13.2}, "RPBE against r²SCAN+rVV10": {"on_each_member's_sign": {"agree": 3, "disagree": 0}, "on_each_pair's_order": {"agree": 2, "disagree": 1}, "mean_difference": 1.77, "mean_absolute_difference_as_percent_of_the_mean_size": 77.4, "mean_absolute_difference_in_changes_between_members_as_percent_of_their_mean_size": 89.5}}}]}